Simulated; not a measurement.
{"defect": "a vacancy of O", "place": "4.6 Å into the amorphous Hf₀.₅Zr₀.₅O₂ from interface 2, the first interface of SiO₂ with Hf₀.₅Zr₀.₅O₂", "stack": "Hf₀.₅Zr₀.₅O₂/SiO₂ on Si(001)", "series": ["the O vacancy in a stack of Hf₀.₅Zr₀.₅O₂/SiO₂ on Si(001), by its depth at interface 2, the first interface of SiO₂ with Hf₀.₅Zr₀.₅O₂"], "model": "The clean cell has 289 atoms and is 10.9 × 10.9 Å in the plane. It repeats 16 Å of Si, 6 Å of amorphous SiO₂, 10 Å of amorphous Hf₀.₅Zr₀.₅O₂ and 6 Å of amorphous SiO₂, with no vacuum. The cell is a periodic stack of 16 Å of Si(001), at its own r²SCAN lattice in the plane, and 10 Å of amorphous Hf₀.₅Zr₀.₅O₂, of about 7.5 g/cm³, with 6 Å of amorphous SiO₂ between them on each side. The channel's two faces have 24 Si–O and 4 Si–H bonds, and 2 Si–Si between their own atoms. The film has just enough oxygen to close every shell. The learned potentials NEP89 and PET-MAD melted the film and cooled it over about 160 ps, with restraints that kept the faces' chosen bonds, the layers and a small dipole, and kept it from crystallising. It was chosen from several such quenches for a clean gap and a weak field in the channel, in r²SCAN, as HfO₂/SiO₂ on Si(001), whose elements were then changed. r²SCAN made and undid 12 defects in it, to let it settle, and relaxed its atoms and its period. A real interface has many local structures, and this is only one model.", "method": "Plane-wave PAW DFT in our DFT code, with waves that fade out about a cutoff of 510 eV and end at 561, the one k-point (¼, ¼, ¼) and 0.01 eV of Gaussian smearing. The meta-GGA r²SCAN and the screened hybrid HSE06 each relaxed all the atoms, at a fixed lattice. The learned potential PET-MAD, which knows no charge, relaxed 34 starts near this site and proposed 8 forms. Rough neutral single points, and then the relaxed states' orbitals, suggested which charges could be stable with the Fermi level between about -1.6 and 2.1 eV on HSE06's scale below. No charge past ±4 was tried, nor past ±2 in a cell that differs from the clean one only by an O atom or an added H. r²SCAN relaxed the likeliest forms, and some that were built by rule, with the charge +2, +1 or 0. In each charge that it held, it also relaxed any new form among the lowest two that another learned potential found from those forms and 32 or more distortions. That search had two rounds, whose starts and forms are counted together, repeats included. The second had more and other distortions, and handed up to twice as many forms to r²SCAN. HSE06 relaxed the lowest of them and further starts, with the charge +2, +1 or 0. Each charge's lowest state was then solved again, in every functional, with a free spin and a search for lower electronic states. A charge counts only if it stays at the defect. Its periodic images are removed by this study's own solution of Komsa and Pasquarello's model, with a Gaussian charge and a fitted dipole between layers of calculated permittivity, lined up at the far atoms. As a check, HSE06 relaxed each state again in a cell of twice the area, without that search. A layer's band edges are calculated apart, in the same functional on a k-mesh, and lined up by the potential at its inner atoms. They are the bulk material's, and lack a thin layer's confinement, though a monolayer's are those of the lone sheet. A crystal's have r²SCAN's shift from spin–orbit coupling, which nothing else has, and a glass's lie in the tails of its bands. No energy has vibrations or temperature.", "known_errors": "Against 10 measured levels of dangling bonds at Si and SiC under SiO₂, HSE06 was 0.58 eV off on average (28% of the gap). That failed our check, as it did no better between like cases than predicting no change. On Si its +1/0 levels were on average 0.31 eV too low (28%), and its 0/−1 levels 0.13 eV too high (12%). On SiC those of a C adatom over a second-layer C, which may not be the measured centre, were 2.01 eV too high (62%). Against 46 measured levels of main-group defects in bulk crystals, placed in the middle of such stacks' channels, HSE06 gave a value for 43, and was 0.13 eV off on average (7% of the gap). That missed our marks, but beat predicting no change between like cases. Against 24 measured levels of transition metals placed likewise, HSE06 was 0.18 eV off on average (13% of the gap). That passed our check. Against 9 measured levels in insulators, which are less surely assigned, HSE06 gave a value for 7, and was 0.54 eV off on average (8% of the insulator's calculated gap), mostly too low. That missed our marks, but beat predicting no change between like cases. Against 36 measured valence offsets at insulators, HSE06 was 0.73 eV off on average (36% of their size), mostly too low. That missed our marks, but beat predicting no change between like cases. HSE06's isotropic hyperfine couplings were a median of 22% from 9 measured ones. That missed our marks, but beat predicting no change between like cases. This stack's HSE06 barrier for holes from Si into amorphous SiO₂, as a mean over its interfaces, is 0.60 eV (13%) under the median of 4 laboratories' measurements. This stack's HSE06 barrier for electrons from the valence edge of Si into amorphous SiO₂, as a mean over its interfaces, is 0.63 eV (15%) under the median of 2 laboratories' measurements. A 4×4 k-mesh moved r²SCAN's formation energies of seven defects by up to 0.03 eV (about 1%) in a stack on Si that is 12 Å wide, and a Si vacancy's by 0.18 eV (about 5%) in one of 11 Å. The search for forms had one round unless the method says two, and it can miss a lower one, above all in a glass. After one round, a harder search put some charge over 0.1 eV lower in r²SCAN in 18 of 70 random defects, by 0.55 eV on average (19% of those formation energies) and up to 1.3. After two, a third round did so in 8 of 50 others, by 0.47 eV on average (23% of those formation energies) and up to 1.0. A state with fewer than two unpaired electrons had our DFT code's light search for lower electronic states, and its standard one lowered none of 180 such states. In 139 defects, VASP's r²SCAN levels on the same structures differed by 0.02 eV on average (0.8% of the first layer's HSE06 gap).", "notes": ["In r²SCAN charge 0 lies 0.23 eV lower, by its relaxation alone, once the defect has moved to a site nearby, which isn't counted here.", "A cell of twice the area moves HSE06's energy of charge +2 by -0.45 eV and +1 by -0.30 eV, so the values aren't converged to better than that.", "In a cell of twice the area, charge +2 and +1 relaxed to other bonds, which is part of its change there.", "No vacancy was annealed. An ionic glass can close up around an ionised one, so charge +2 may reach lower forms, which would raise its levels. In two bulk cells of amorphous IGZO, anneals gained 0.5 to 0.9 eV, though much of that may have been the glass's own ageing.", "The defect may have further levels in its own layer's wider gap, since a charge whose orbital lies in the bands of Si can't be kept on it here.", "A level within about 1 eV of an edge of amorphous Hf₀.₅Zr₀.₅O₂ may be that of a carrier which the glass traps by itself, beside the defect.", "At a level outside the gap of Si, one of the two charges would in time give its carrier to those bands. It stays at the defect here, since this thin cell's gap is wider or its own atoms hold it."], "conventions": "Edges, levels and orbitals count from each functional's own valence edge of Si, where that layer comes nearest to the defect. A formation energy has the Fermi level there, and exchanges atoms with O₂ molecules. Atoms keep their numbers in the clean stack. The near atoms' places count from the defect's centre, with z across the layers. Each is at its periodic image nearest that, so a bond may cross the cell's edge. An IAO charge is an atom's charge in our DFT code's intrinsic atomic orbitals. A distortion includes any shift of whole layers against each other, which so small a cell can exaggerate.", "the_site_in_the_clean_stack_in_HSE06": {"atoms": [{"atom": "O270", "bonds_angstrom": ["Zr 2.014", "Hf 2.047", "Hf 2.212"], "bond_angles_degrees": [106.8, 116.9, 132.0], "iao_charge": -0.75}], "distances_between_its_neighbours_angstrom": [3.39, 3.63, 3.71]}, "band_edges_eV": {"HSE06": {"Si": {"valence": 0.0, "conduction": 1.13}, "amorphous SiO₂": {"valence": -3.47, "conduction": 4.0}, "amorphous Hf₀.₅Zr₀.₅O₂": {"valence": -3.17, "conduction": 2.14}}, "HISS": {"Si": {"valence": 0.0, "conduction": 1.41}, "amorphous SiO₂": {"valence": -3.99, "conduction": 4.55}, "amorphous Hf₀.₅Zr₀.₅O₂": {"valence": -3.59, "conduction": 2.51}}, "TASK": {"Si": {"valence": 0.0, "conduction": 1.0}, "amorphous SiO₂": {"valence": -3.22, "conduction": 5.27}, "amorphous Hf₀.₅Zr₀.₅O₂": {"valence": -2.91, "conduction": 2.08}}, "r²SCAN": {"Si": {"valence": 0.0, "conduction": 0.76}, "amorphous SiO₂": {"valence": -2.88, "conduction": 3.48}, "amorphous Hf₀.₅Zr₀.₅O₂": {"valence": -2.7, "conduction": 1.52}}, "G₀W₀ from HSE06, in the bulk crystal, on HSE06's scale, with no like correction to the defect's levels": {"known_error": "G₀W₀'s edges aren't shown to be better than the hybrids'. It has no vertex terms or vibrations, its gap of Si is 1.41 eV, or 26% over the 1.12 measured at room temperature, and a start from r²SCAN made seven crystals' gaps 6 to 15% narrower.", "Si": {"valence": -0.55, "conduction": 0.86}}}, "lowest held charges as the Fermi level rises through the gap of Si": {"HSE06": ["+2"], "HISS": ["+2"], "r²SCAN": ["+2"]}, "charge_transition_levels": [{"charges": "+2/+1", "eV": {"HSE06": 1.32, "HISS": 1.45, "TASK": 0.98, "r²SCAN": 0.96}, "against Si": {"over the conduction edge": ["HSE06", "HISS", "r²SCAN"], "in the gap": ["TASK"]}, "in_HSE06": {"both_charges_can_be_the_lowest": false, "mass_weighted_distortion_angstrom_root_u": 7.4, "note": "The two charges differ in their bonds, so the distortion and any relaxation energy include that rebonding, which may have a barrier.", "from the edges of Si, eV": {"over_valence": 1.32, "under_conduction": -0.19}, "from the edges of amorphous SiO₂, eV": {"over_valence": 4.79, "under_conduction": 2.68}, "from the edges of amorphous Hf₀.₅Zr₀.₅O₂, eV": {"over_valence": 4.49, "under_conduction": 0.82}, "eV in a cell of twice the area": 1.46}}, {"charges": "+2/0", "eV": {"HSE06": 1.31, "HISS": 1.5, "TASK": 0.94, "r²SCAN": 0.97}, "against Si": {"over the conduction edge": ["HSE06", "HISS", "r²SCAN"], "in the gap": ["TASK"]}, "in_HSE06": {"both_charges_can_be_the_lowest": true, "mass_weighted_distortion_angstrom_root_u": 17.9, "note": "The two charges differ in their bonds, so the distortion and any relaxation energy include that rebonding, which may have a barrier.", "from the edges of Si, eV": {"over_valence": 1.31, "under_conduction": -0.19}, "from the edges of amorphous SiO₂, eV": {"over_valence": 4.79, "under_conduction": 2.69}, "from the edges of amorphous Hf₀.₅Zr₀.₅O₂, eV": {"over_valence": 4.48, "under_conduction": 0.82}, "eV in a cell of twice the area": 1.58}}, {"charges": "+1/0", "eV": {"HSE06": 1.3, "HISS": 1.55, "TASK": 0.89, "r²SCAN": 0.97}, "against Si": {"over the conduction edge": ["HSE06", "HISS", "r²SCAN"], "in the gap": ["TASK"]}, "in_HSE06": {"both_charges_can_be_the_lowest": false, "mass_weighted_distortion_angstrom_root_u": 17.8, "note": "The two charges differ in their bonds, so the distortion and any relaxation energy include that rebonding, which may have a barrier.", "from the edges of Si, eV": {"over_valence": 1.3, "under_conduction": -0.18}, "from the edges of amorphous SiO₂, eV": {"over_valence": 4.78, "under_conduction": 2.69}, "from the edges of amorphous Hf₀.₅Zr₀.₅O₂, eV": {"over_valence": 4.48, "under_conduction": 0.83}, "eV in a cell of twice the area": 1.69}}], "U = E(q+1) + E(q−1) − 2E(q), in eV, by q": {"+1": {"HSE06": -0.01, "HISS": 0.09, "TASK": -0.09, "r²SCAN": 0.01}}, "charge_states": [{"charge": "+2", "formation_energy_eV": {"HSE06": 3.39, "HISS": 3.39, "r²SCAN": 4.32}, "in_HSE06": {"net_spin_moment_mu_B": 0, "atoms": [{"atom": "Zr174", "bonds_angstrom": {"O125": 1.936, "O172": 2.064, "O193": 2.091, "O273": 2.097, "O263": 2.336, "O279": 2.411, "O137": 2.561}, "iao_charge": 1.55, "iao_charge_in_the_clean_stack": 1.64}, {"atom": "Hf268", "bonds_angstrom": {"O244": 2.01, "O261": 2.013, "O197": 2.034, "O212": 2.067, "O281": 2.171, "O149": 2.181}, "iao_charge": 1.53, "iao_charge_in_the_clean_stack": 1.55}, {"atom": "Hf123", "bonds_angstrom": {"O265": 2.009, "O261": 2.011, "O193": 2.094, "O142": 2.122, "O218": 2.135, "O247": 2.203}, "iao_charge": 1.56, "iao_charge_in_the_clean_stack": 1.6}, {"atom": "O125", "bonds_angstrom": {"Zr174": 1.936, "Hf182": 2.072}, "bond_angles_degrees": [107.8], "iao_charge": -0.77, "iao_charge_in_the_clean_stack": -0.79}, {"atom": "Zr208", "bonds_angstrom": {"O286": 2.069, "O256": 2.095, "O277": 2.118, "O128": 2.129, "O273": 2.175, "O200": 2.234, "O173": 2.334}, "iao_charge": 1.6, "iao_charge_in_the_clean_stack": 1.59}, {"atom": "O137", "bonds_angstrom": {"Hf204": 2.087, "Zr283": 2.178, "Hf126": 2.305, "Zr174": 2.561}, "bond_angles_degrees": [86.5, 95.5, 98.3, 98.8, 128.8, 156.2], "iao_charge": -0.83, "iao_charge_in_the_clean_stack": -0.81}, {"atom": "Zr148", "bonds_angstrom": {"O165": 1.96, "O188": 2.024, "O172": 2.1, "O279": 2.138, "O159": 2.167, "O146": 2.247}, "iao_charge": 1.6, "iao_charge_in_the_clean_stack": 1.63}, {"atom": "Hf150", "bonds_angstrom": {"O248": 1.944, "O247": 1.989, "O246": 2.004, "O218": 2.108, "O178": 2.2}, "iao_charge": 1.6, "iao_charge_in_the_clean_stack": 1.61}], "distances_across_the_defect_angstrom": {"Zr174–Hf123": 3.76, "Hf268–Hf123": 3.78, "Zr174–Hf268": 4.34}, "new_bonds_angstrom": {"O121–Hf239": 2.53, "O137–Zr174": 2.56, "O137–Zr283": 2.18, "Zr174–O273": 2.1, "O261–Hf268": 2.01}, "broken_bonds_angstrom": {"O125–Zr208": 3.36, "O137–Zr148": 3.11, "Hf150–O261": 3.53, "Hf239–O273": 3.69}, "largest_move_of_a_host_atom_angstrom": {"within 5 Å": 1.24, "beyond": 0.45}, "included_correction_for_periodic_images_eV": -0.73, "near_atoms_angstrom": {"O261": [1.11, -0.98, 0.76], "O125": [-1.29, 0.66, -1.45], "O193": [-1.79, -0.83, 0.92], "Hf268": [2.07, 0.69, 0.18], "Hf123": [-0.38, -2.2, 0.18], "Zr174": [-2.26, 1.06, 0.18], "O197": [1.94, 0.89, -1.84], "O244": [1.31, 2.53, 0.48], "O265": [0.06, -2.34, -1.78], "O281": [1.95, 0.68, 2.35], "O172": [-1.5, 2.28, 1.67], "O212": [3.65, -0.61, 0.39], "O218": [1.24, -3.59, 0.25], "O284": [2.83, -1.89, -1.84], "O263": [-2.18, 3.0, -1.12], "Hf122": [0.18, 3.51, 1.82], "O247": [-0.69, -3.43, 1.98], "Hf182": [-1.96, 1.96, -2.92], "O142": [-2.0, -3.5, -0.23], "Hf204": [-2.79, -1.4, 2.67], "O273": [-4.02, 0.99, -0.97], "O277": [-2.77, -2.17, -2.39], "O149": [3.9, 1.86, 0.34], "O137": [-3.8, 0.33, 2.09], "O286": [-2.9, 0.28, -3.65], "O248": [2.06, -2.78, 3.25], "O279": [-4.03, 2.56, 0.86], "Hf150": [1.13, -4.17, 2.27], "Zr208": [-4.24, -0.65, -2.37], "O128": [-4.93, -1.13, -0.42], "Zr148": [-3.07, 3.31, 2.62], "O246": [1.72, 4.89, 1.67], "Zr283": [5.45, 0.55, 0.68], "O146": [-1.3, 4.67, 2.85], "O256": [4.93, 0.36, -3.02], "O188": [-4.77, 2.58, 3.44], "O200": [-5.33, -2.59, -2.48], "Hf126": [-5.09, 0.61, 3.98], "O173": [-4.51, -1.43, -4.56], "O159": [-2.76, 3.68, 4.73], "O165": [-3.77, 5.07, 2.12], "O178": [0.95, -5.16, 4.23]}}, "change of HSE06's formation energy in a cell of twice the area, eV": -0.45, "higher_forms_without_the_electronic_search": {"HSE06": [{"eV_higher": 0.06, "net_spin_moment_mu_B": 0, "new_bonds_angstrom": {"O121–Hf239": 2.48, "O137–Zr174": 2.27, "O137–Zr283": 2.16, "Zr174–O273": 2.18, "O225–Zr274": 2.74, "O261–Hf268": 2.02}, "broken_bonds_angstrom": {"O137–Zr148": 3.19, "Hf150–O261": 3.51, "Hf239–O273": 3.52}}], "r²SCAN": [{"eV_higher": 0.06, "net_spin_moment_mu_B": 0, "new_bonds_angstrom": {"O121–Hf239": 2.45, "O137–Zr174": 2.31, "O137–Zr283": 2.18, "Zr174–O273": 2.19, "O225–Zr274": 2.71, "O261–Hf268": 2.03}, "broken_bonds_angstrom": {"O137–Zr148": 3.15, "Hf150–O261": 3.52, "Hf239–O273": 3.5, "Hf239–O286": 3.3}}, {"eV_higher": 0.3, "net_spin_moment_mu_B": 0, "new_bonds_angstrom": {"O121–Hf239": 2.42, "O137–Zr283": 2.18, "Zr174–O244": 2.3, "Zr174–O273": 2.17, "O261–Hf268": 2.04}, "broken_bonds_angstrom": {"O125–Zr208": 3.36, "O137–Zr148": 2.94, "Hf141–O244": 3.56, "Hf150–O261": 3.56, "Hf170–O248": 2.87, "Zr174–O279": 3.34, "Hf239–O273": 3.94, "Hf239–O286": 3.44}}]}}, {"charge": "+1", "formation_energy_eV": {"HSE06": 4.71, "HISS": 4.84, "r²SCAN": 5.28}, "in_HSE06": {"net_spin_moment_mu_B": 1, "atoms": [{"atom": "Zr174", "bonds_angstrom": {"O125": 2.051, "O172": 2.124, "O193": 2.16, "O279": 2.25, "O273": 2.298, "O263": 2.33, "O137": 2.475}, "iao_charge": 1.36, "iao_charge_in_the_clean_stack": 1.64}, {"atom": "Hf268", "bonds_angstrom": {"O244": 2.017, "O261": 2.039, "O197": 2.045, "O212": 2.072, "O149": 2.123, "O281": 2.151}, "iao_charge": 1.52, "iao_charge_in_the_clean_stack": 1.55}, {"atom": "Hf123", "bonds_angstrom": {"O261": 2.019, "O265": 2.021, "O193": 2.087, "O142": 2.124, "O218": 2.16, "O247": 2.182}, "iao_charge": 1.56, "iao_charge_in_the_clean_stack": 1.6}, {"atom": "Zr283", "bonds_angstrom": {"O149": 2.101, "O128": 2.117, "O273": 2.151, "O227": 2.185, "O212": 2.189, "O137": 2.29, "O279": 2.348}, "iao_charge": 1.49, "iao_charge_in_the_clean_stack": 1.6}, {"atom": "O137", "bonds_angstrom": {"Hf204": 2.09, "Hf126": 2.164, "Zr283": 2.29, "Zr174": 2.475}, "bond_angles_degrees": [75.5, 95.4, 99.6, 101.7, 123.3, 158.4], "iao_charge": -0.81, "iao_charge_in_the_clean_stack": -0.81}, {"atom": "Zr148", "bonds_angstrom": {"O165": 1.972, "O188": 2.029, "O172": 2.071, "O279": 2.117, "O159": 2.182, "O146": 2.259}, "iao_charge": 1.58, "iao_charge_in_the_clean_stack": 1.63}, {"atom": "Hf150", "bonds_angstrom": {"O248": 1.949, "O247": 1.991, "O246": 1.995, "O218": 2.091, "O178": 2.209}, "iao_charge": 1.59, "iao_charge_in_the_clean_stack": 1.61}, {"atom": "O261", "bonds_angstrom": {"Hf123": 2.019, "Hf268": 2.039, "Zr287": 2.359}, "bond_angles_degrees": [85.7, 134.5, 139.5], "iao_charge": -0.79, "iao_charge_in_the_clean_stack": -0.78}], "distances_across_the_defect_angstrom": {"Hf268–Hf123": 3.81, "Zr174–Hf123": 3.9, "Zr174–Hf268": 4.67}, "new_bonds_angstrom": {"O121–Hf239": 2.51, "O137–Zr174": 2.48, "O137–Zr283": 2.29, "Zr174–O273": 2.3, "O225–Zr274": 2.75, "O261–Hf268": 2.04}, "broken_bonds_angstrom": {"O137–Zr148": 2.98, "Hf150–O261": 3.53, "Hf239–O273": 3.32}, "largest_move_of_a_host_atom_angstrom": {"within 5 Å": 1.1, "beyond": 0.46}, "hirshfeld_spins": {"Zr174": 0.45, "Zr283": 0.27}, "hyperfine_couplings_MHz": [{"atom": "Zr174", "isotope": "Zr-91", "isotropic": -133.5, "principal_values": [-147.5, -134.3, -118.6]}, {"atom": "Zr283", "isotope": "Zr-91", "isotropic": 25.7, "principal_values": [-0.7, 36.9, 40.7]}, {"atom": "O137", "isotope": "O-17", "isotropic": -12.9, "principal_values": [-18.9, -10.2, -9.6]}, {"atom": "O273", "isotope": "O-17", "isotropic": -2.8, "principal_values": [-13.9, 2.0, 3.5]}], "localised_orbitals": [{"eV": 0.27, "spin": "up", "filling": 1.0, "share_on_the_near_atoms": 0.51, "largest_shares": {"Zr174": 0.39, "Zr283": 0.22, "O273": 0.06}}], "included_correction_for_periodic_images_eV": -0.2, "near_atoms_angstrom": {"O261": [1.17, -1.02, 0.78], "O193": [-1.79, -0.84, 0.95], "Hf268": [2.11, 0.69, 0.19], "Hf123": [-0.37, -2.19, 0.23], "O125": [-2.11, 0.37, -1.66], "Zr174": [-2.54, 1.05, 0.22], "O197": [1.93, 0.87, -1.84], "O244": [1.28, 2.51, 0.44], "O265": [0.1, -2.3, -1.73], "O281": [1.97, 0.68, 2.34], "O172": [-1.56, 2.27, 1.66], "O212": [3.72, -0.6, 0.37], "O263": [-2.21, 2.91, -1.14], "O218": [1.24, -3.62, 0.28], "Hf122": [0.14, 3.45, 1.79], "O284": [2.88, -1.88, -1.83], "Zr287": [2.89, -1.19, 2.39], "O142": [-1.98, -3.49, -0.26], "O247": [-0.69, -3.45, 1.98], "Hf204": [-2.77, -1.41, 2.69], "O149": [3.85, 1.89, 0.39], "O137": [-3.73, 0.41, 2.29], "O273": [-4.42, 1.28, -1.08], "O248": [2.1, -2.82, 3.24], "O279": [-4.07, 2.56, 0.89], "O128": [-4.77, -1.07, -0.39], "Hf150": [1.13, -4.21, 2.28], "Zr148": [-3.09, 3.3, 2.62], "O227": [4.66, -0.02, 2.63], "O246": [1.69, 4.86, 1.69], "Zr283": [-5.39, 0.63, 0.72], "O146": [-1.31, 4.67, 2.84], "O188": [-4.8, 2.61, 3.47], "Hf126": [-5.05, 0.59, 4.0], "O159": [-2.76, 3.68, 4.74], "O165": [-3.78, 5.07, 2.1], "O178": [0.95, -5.19, 4.25]}}, "change of HSE06's formation energy in a cell of twice the area, eV": -0.3, "higher_forms_without_the_electronic_search": {"r²SCAN": [{"eV_higher": 0.49, "net_spin_moment_mu_B": 1, "new_bonds_angstrom": {"Zr174–O244": 2.19, "O261–Hf268": 2.05}, "broken_bonds_angstrom": {"Hf141–O244": 3.34, "Hf150–O261": 3.22, "Zr174–O279": 3.31}}]}}, {"charge": "0", "formation_energy_eV": {"HSE06": 6.02, "HISS": 6.39, "r²SCAN": 6.25}, "in_HSE06": {"net_spin_moment_mu_B": 0, "atoms": [{"atom": "Zr174", "bonds_angstrom": {"O125": 2.016, "O193": 2.056, "O172": 2.073, "O244": 2.228, "O263": 2.363}, "iao_charge": 1.25, "iao_charge_in_the_clean_stack": 1.64}, {"atom": "Hf268", "bonds_angstrom": {"O244": 2.065, "O197": 2.07, "O261": 2.119, "O212": 2.129, "O281": 2.132, "O149": 2.305}, "iao_charge": 1.3, "iao_charge_in_the_clean_stack": 1.55}, {"atom": "Hf123", "bonds_angstrom": {"O265": 2.038, "O261": 2.044, "O142": 2.126, "O193": 2.166, "O218": 2.261, "O247": 2.281}, "iao_charge": 1.38, "iao_charge_in_the_clean_stack": 1.6}, {"atom": "Hf141", "bonds_angstrom": {"O149": 2.001, "O167": 2.02, "O246": 2.092, "O151": 2.104, "O179": 2.119, "O233": 2.315}, "iao_charge": 1.56, "iao_charge_in_the_clean_stack": 1.58}, {"atom": "O244", "bonds_angstrom": {"Hf122": 2.053, "Hf268": 2.065, "Zr174": 2.228}, "bond_angles_degrees": [93.9, 102.9, 133.1], "iao_charge": -0.78, "iao_charge_in_the_clean_stack": -0.76}, {"atom": "Hf150", "bonds_angstrom": {"O247": 1.948, "O248": 2.022, "O246": 2.069, "O218": 2.071, "O178": 2.262}, "iao_charge": 1.62, "iao_charge_in_the_clean_stack": 1.61}, {"atom": "O261", "bonds_angstrom": {"Hf123": 2.044, "Zr287": 2.115, "Hf268": 2.119}, "bond_angles_degrees": [91.2, 105.3, 163.5], "iao_charge": -0.75, "iao_charge_in_the_clean_stack": -0.78}, {"atom": "O279", "bonds_angstrom": {"Zr274": 2.021, "Zr283": 2.178, "Zr148": 2.186}, "bond_angles_degrees": [101.2, 119.2, 139.5], "iao_charge": -0.8, "iao_charge_in_the_clean_stack": -0.83}], "distances_across_the_defect_angstrom": {"Zr174–Hf268": 3.14, "Zr174–Hf123": 3.28, "Hf268–Hf123": 3.31}, "new_bonds_angstrom": {"Zr174–O244": 2.23, "O261–Hf268": 2.12}, "broken_bonds_angstrom": {"Hf141–O244": 3.3, "Hf150–O261": 2.92, "Zr174–O279": 3.37}, "largest_move_of_a_host_atom_angstrom": {"within 5 Å": 0.96, "beyond": 0.28}, "localised_orbitals": [{"eV": -0.03, "spin": "both", "filling": 1.0, "share_on_the_near_atoms": 0.93, "largest_shares": {"Zr174": 0.33, "Hf268": 0.2, "Hf123": 0.15, "O261": 0.05}}], "included_correction_for_periodic_images_eV": 0.0, "near_atoms_angstrom": {"Zr174": [-1.35, 0.96, 0.07], "Hf268": [1.74, 0.44, 0.21], "Hf123": [-0.32, -2.15, 0.25], "O244": [0.54, 2.12, 0.29], "O193": [-1.83, -0.8, 1.02], "O261": [1.36, -1.42, 1.16], "O197": [1.93, 0.77, -1.82], "O125": [-2.24, 0.45, -1.66], "O265": [0.14, -2.34, -1.72], "O281": [2.0, 0.69, 2.31], "O172": [-1.59, 2.24, 1.69], "O212": [3.59, -0.6, 0.28], "O263": [-2.1, 2.89, -1.07], "Hf122": [0.09, 3.46, 1.77], "O284": [2.87, -1.95, -1.85], "O218": [1.28, -3.74, 0.2], "O142": [-1.94, -3.46, -0.18], "O149": [3.49, 1.94, 0.3], "Zr287": [3.07, -1.2, 2.38], "O247": [-0.55, -3.55, 2.04], "Hf150": [1.3, -4.13, 2.24], "O179": [2.32, 4.14, -1.18], "O248": [2.29, -2.8, 3.39], "O279": [-4.29, 2.38, 0.91], "Zr148": [-3.16, 3.06, 2.66], "Hf141": [3.3, 3.89, 0.68], "Zr283": [5.18, 0.82, 0.36], "O233": [3.25, 3.04, 2.83], "O246": [1.68, 4.82, 1.62], "Zr274": [-4.11, 3.38, -0.83], "O151": [4.94, 4.19, -0.61], "O178": [0.96, -5.17, 4.21], "O167": [4.48, 5.05, 1.84]}}, "change of HSE06's formation energy in a cell of twice the area, eV": 0.08, "higher_forms_without_the_electronic_search": {"r²SCAN": [{"eV_higher": 0.33, "net_spin_moment_mu_B": 0, "new_bonds_angstrom": {"O121–Hf239": 2.54, "O137–Zr174": 2.52, "O137–Zr283": 2.37, "Zr174–O273": 2.44, "O225–Zr274": 2.74, "O261–Hf268": 2.07}, "broken_bonds_angstrom": {"O137–Zr148": 2.85, "Hf150–O261": 3.49, "Hf239–O273": 3.2, "Hf239–O286": 3.14}}, {"eV_higher": 0.4, "net_spin_moment_mu_B": 0, "new_bonds_angstrom": {"O121–Hf239": 2.54, "O137–Zr174": 2.59, "O137–Zr283": 2.19, "O165–Hf202": 2.46, "Zr174–O273": 2.11, "O261–Hf268": 2.04}, "broken_bonds_angstrom": {"O125–Zr208": 3.38, "O137–Zr148": 3.16, "Hf150–O261": 3.54, "Hf239–O273": 3.67, "Hf239–O286": 3.45}}]}}], "to_add_to_HSE06's_formation_energies_eV": {"with O from amorphous SiO₂ that is in equilibrium with the element Si": -4.29}, "agreement_of_the_functionals": {"formation_energies_of_one_sign": "3 of 3"}, "run_times": ["r²SCAN relaxation in our DFT code, 16 runs (288 to 289 atoms): 153 to 2,697 s each on 16 vCPUs (AMD EPYC, AMD EPYC 9755, Intel Xeon).", "search of the defect's forms with the learned potential PET-MAD, 2 runs (288 atoms): 322 to 429 s each on 16 vCPUs (AMD EPYC).", "r²SCAN single point with a search for lower states in our DFT code, 4 runs (288 to 289 atoms): 189 to 411 s each on 32 vCPUs (AMD EPYC).", "r²SCAN rough single points on the proposed forms in our DFT code, 2 runs (288 atoms): 173 to 304 s each on 16 vCPUs (AMD EPYC, Intel Xeon).", "relaxations with a learned potential, and not DFT, 6 runs (288 atoms): 5 to 16 s each on one shared H100.", "HSE06 relaxation in our DFT code, 5 runs (288 to 289 atoms): 449 to 1,833 s each on 32 vCPUs (AMD EPYC, AMD EPYC 9755, Intel Xeon).", "HSE06 single point with a search for lower states in our DFT code, 4 runs (288 to 289 atoms): 1,316 to 1,866 s each on 32 vCPUs (AMD EPYC).", "HISS single point with a search for lower states in our DFT code, 3 runs (288 atoms): 90 to 101 s each on one H100.", "HISS single point with a search for lower states in our DFT code (289 atoms): 1,552 s on 32 vCPUs (AMD EPYC).", "TASK single point with a search for lower states in our DFT code, 3 runs (288 atoms): 20 to 32 s each on one H100.", "TASK single point with a search for lower states in our DFT code (289 atoms): 173 s on 32 vCPUs (AMD EPYC).", "HSE06 single point with a search for lower states in our DFT code (288 atoms): 145 s on one H100.", "r²SCAN relaxation in our DFT code (289 atoms): 16 s on one H100.", "HSE06 relaxation in our DFT code (578 atoms): 70 s on one H200.", "HSE06 relaxation in our DFT code, 3 runs (577 atoms): 98 to 186 s each on one H100."]}